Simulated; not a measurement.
{"formula": "CaAg9Sn2", "space_group": "R-3m", "property": "orbital make-up of the electronic states", "method": {"name": "r²SCAN, with Löwdin's projections of the states", "program": "our DFT code", "known_error": "In our tests on 61 crystals, our DFT code and VASP agreed within 0.05 eV on a centre and 1 point on a share nine times in ten, but another choice of orbitals often changes a share by 10 to 60% of itself, and typically moves a centre by 0.1 eV, or by 0.3 for an early metal's d and 0.7 for a metal's p."}, "notes": ["Our DFT code projects the states on free atoms' orbitals, made orthogonal by Löwdin's method, and our own script averages over energy, so counts and shares are approximate.", "A shell's centre is the mean energy of the middle 80% of its filled states, over all its element's atoms, and its marks are the means around their 10% and 90% points. Its count includes its share of the bonds, so a formally empty shell has one too.", "Energies are from the Fermi level, and states are counted down to −12 eV, or −17 for Sn 5s and Sn 5p. A shell may have gaps between its marks, so its centre is a mean and needn't be a level. Weight in a distant band can pull a mark far out, and the centre too.", "Densities of states are of both spins, and are converged to about 5%, except beside narrow peaks and in dips. Those at the Fermi level are averaged over about 0.1 eV, so beside a steep edge they take in its tail.", "The empty d shell of Ca is projected on for the shares, and not for the counts.", "The d shell of Ca is wide enough to take in part of the neighbours' states, so its weight at the Fermi level can be too high.", "These states are calculated without spin–orbit coupling, which would split Sn 5p.", "The remaining notes are on the crystal's structure and ground state.", "r²SCAN puts grey tin, the reference for Sn, about 0.1 eV per atom too far below white tin, the metal (against the real difference in Mehl et al., arXiv:2010.07168). So a metal's formation energy can be about 0.1 eV too high for each Sn atom, as our fit to measured intermetallics also finds, with a wide scatter. That changes its energy above the hull only where elemental Sn is a competing phase."], "caution": "Some of these results are doubtful; see the notes after them.", "structure": {"cell": {"a": 5.587, "c": 27.19}, "sites": [["Ca", "3a", 0, 0, 0], ["Ag", "3b", 0, 0, 0.5], ["Ag", "6c", 0, 0, 0.334], ["Ag", "18h", 0.1646, 0.8354, 0.2486], ["Sn", "6c", 0, 0, 0.1439]], "relaxed_in": "r²SCAN", "starting_structure": "a calculated one from the Alexandria database"}, "values": {"filled_shells": {"Ag 4d": {"electrons_per_atom": 9.9, "centre_eV": -4.87, "lower_mark_eV": -6.1, "upper_mark_eV": -3.6}, "Sn 5s": {"electrons_per_atom": 1.8, "centre_eV": -6.7, "lower_mark_eV": -9.2, "upper_mark_eV": -2.1}, "Sn 5p": {"electrons_per_atom": 2.9, "centre_eV": -2.79, "lower_mark_eV": -6.4, "upper_mark_eV": -0.4}}, "states_at_the_fermi_level_per_eV_per_atom": 0.34, "mean_states_per_eV_per_atom_in_ranges_from_the_fermi_level": {"−1.5 to 0 eV": 0.33, "−0.3 to 0 eV": 0.34, "0 to 0.3 eV": 0.4, "0 to 1.5 eV": 0.34}, "shares_at_the_fermi_level_percent": {"Sn 5p": 31, "Ag 4d": 10, "Ca 3d": 9, "Sn 5s": 3, "the rest": 47}, "states_at_the_fermi_level_per_eV_per_atom_of_its_element": {"Ca 3d": 0.36, "Ag 4d": 0.043, "Sn 5s": 0.062, "Sn 5p": 0.64}}, "ground_state": {"method": "r²SCAN", "program": "our DFT code", "energy_above_hull_meV_per_atom": 107, "magnetic_order": "none"}, "notes_on_the_results": {"notes": ["Within 1.5 eV of the Fermi level the density of states, per eV and atom and averaged over about 0.1 eV, is highest (0.42) at +0.20 eV. Within 1.5 eV of the Fermi level it is lowest (0.27) at −0.55 eV.", "The rest of the states lies in shells that aren't named, such as most elements' outer s, or in no orbital, as between the atoms. At the Fermi level it is so large that the named shells are a poor description. Most metals' empty p shells aren't projected on, so their neighbours' counts and shares take in part of that weight."]}, "run_times": {"this_property": ["Our DFT code, r²SCAN single point with density of states, 2 runs (12 atoms, 8×8×8 k-mesh, 14×14×14 k-mesh for the density of states): 82 to 83 s each on 16 vCPUs (Intel Xeon).", "Of these, the runs added for the analysis of the shells (methods run: r²SCAN) used 22 vCPU-minutes.", "Of these, the runs added for the analysis of the Fermi level (methods run: r²SCAN) used 22 vCPU-minutes.", "A calculation may also rest on runs that weren't added for it."]}}